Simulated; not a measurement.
{"formula": "MgNiO3", "space_group": "R-3", "property": "band gap under pressure", "method": {"name": "r²SCAN+U (U = 2.4 eV on Ni), from cells of slightly less and more volume with the shape and atoms relaxed, at 0 K", "program": "dft", "known_error": "In our tests of r²SCAN on nine mostly stiff crystals without moments, the gap's dE/d ln V was on average 1.0 eV from the measured one and its dE/dP 7 meV per GPa, though a soft crystal's error per GPa can be many times that."}, "notes": ["The remaining notes are on the crystal's structure and ground state.", "In a compound of low-spin Fe, Co or Ni without moments, the gap in r²SCAN+U can be too wide as well as too narrow."], "values": {"gap_slope_with_pressure_meV_per_GPa": 12.1, "gap_slope_with_log_volume_eV": -2.25, "least_direct_gap_slope_with_log_volume_eV": -2.33, "hydrostatic_bulk_modulus_GPa": 186}, "structure": {"cell": {"a": 4.879, "c": 13.52}, "sites": [["Mg", "6c", 0, 0, 0.1393], ["Ni", "6c", 0, 0, 0.3396], ["O", "18f", 0.0182, 0.3778, 0.923]], "relaxed_in": "r²SCAN+U (U = 2.4 eV on Ni)", "starting_structure": "a guess, made by putting other elements into another crystal's structure, and relaxing or resizing it with learned potentials"}, "ground_state": {"method": "r²SCAN+U", "program": "dft", "energy_above_hull_meV_per_atom": 78, "band_gap_eV": 1.9, "magnetic_order": "none"}, "notes_on_the_results": {"notes": ["With 2% less and more volume (steps of 0.02 in ln V), and the shape and atoms relaxed, the pressure changes by +3.88 and −3.55 GPa, which is a bulk modulus of 186 GPa. Each 1% of volume changes a by 0.29% and c by 0.42%.", "The r²SCAN+U gap changes by +45 meV when squeezed and by −45 meV when stretched, so dE/d ln V is −2.25 eV and dE/dP is 12.1 meV per GPa.", "The least direct gap changes by +47 meV when squeezed and by −46 meV when stretched, so its dE/d ln V is −2.33 eV and its dE/dP is 12.6 meV per GPa."]}, "run_times": {"this_property": ["r²SCAN+U relaxation in a fixed cell, 5 runs (10 atoms, 432 k-points): from 7 s (1 step) to 10 s (3 steps) on 16 vCPUs (AMD EPYC), summing to 43 s.", "r²SCAN+U single point with band energies, 3 runs (10 atoms, 432 k-points, bands at 45 k-points): 15 s each on 4 vCPUs (AMD EPYC), summing to 45 s.", "Together these used 14 vCPU-minutes."]}}